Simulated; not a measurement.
{"formula": "Ti2TeSe3", "space_group": "Pm", "property": "band gap", "method": {"name": "HSE06, without phonons or spin–orbit coupling, but for the values that name the coupling", "program": "dft", "known_error": "In our tests HSE06 closed several narrow gaps, of up to 0.3 eV, and an optical one of 0.75 eV. A zero can also be false where the real crystal has a lower symmetry."}, "notes": ["The calculation keeps the crystal's symmetry, so it could miss a gap that needs orbitals or charges to order, or atoms to pair."], "values": {"band_gap_eV": 0.0, "band_gap_with_spin_orbit_eV": 0.0}, "structure": {"cell": {"a": 6.242, "b": 3.584, "c": 6.321, "beta": 89.86}, "sites": [["Ti", "1a", 0, 0, 0], ["Ti", "1b", 0.4856, 0.5, 0.0051], ["Te", "1a", 0.6609, 0, 0.7164], ["Se", "1a", 0.3255, 0, 0.2386], ["Se", "1b", 0.1596, 0.5, 0.7578], ["Se", "1b", 0.8238, 0.5, 0.2288]], "relaxed_in": "r²SCAN+rVV10", "starting_structure": "a calculated one from the Open Quantum Materials Database"}, "ground_state": {"method": "r²SCAN+rVV10", "program": "dft", "energy_above_hull_meV_per_atom": 4, "band_gap_eV": 0.0, "band_gap_with_spin_orbit_eV": 0.0, "magnetic_order": "none"}, "notes_on_the_results": {"notes": ["The valence and conduction bands overlap, by at least 0.43 eV.", "When HSE06 is made self-consistent with spin–orbit coupling, any gap is still under 0.05 eV."]}, "run_times": {"this_property": ["HSE06 single point with band energies (6 atoms, 108 k-points, bands at 13 k-points): 25 s on 16 vCPUs (AMD EPYC).", "HSE06 single point (6 atoms, 108 k-points): 17 s on 16 vCPUs (AMD EPYC).", "HSE06+SOC single point with band energies (6 atoms, 108 k-points, bands at 2 k-points): 2.8 min on 16 vCPUs (AMD EPYC).", "Together these used 56 vCPU-minutes."]}}